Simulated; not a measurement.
{"formula": "Ta3Mo2Ir", "space_group": "P4/mmm", "property": "optical response and colour of a metal", "method": {"name": "r²SCAN", "program": "dft", "known_error": "In our tests on 21 metals, its reflectance near 633 nm missed the measured one by 4 percentage points in the median, but by 19 to 28 in copper, TiN and AuAl₂, and in an earlier test by 38 in VN."}, "notes": ["The spectrum is that of independent particles, without local fields or spin–orbit coupling. The free electrons' damping isn't calculated, but taken as 0.1 eV. The transitions between bands are smeared by 0.1 eV, and their lifetimes, which would smooth peaks and dips, are left out.", "A reflectance is a flat surface's at normal incidence, and the colour is that of its mirror reflection in daylight. They and ε are means over polarisations. The film is free-standing and has that mean ε, and the sunlight is AM1.5G. The sphere is far smaller than the wavelength, and a value for a range is a mean over photon energy.", "The lowest plasmon is taken as the first energy at which ε₁ rises through zero with an ε₂ under 2, or under 5 if that zero is sharp. The strongest peak of energy loss can lie far higher. Over 8 eV ε₁ often grazes zero, so the plasmon can be many eV wide, and another zero could have counted. Its energy hasn't been tested against measurement."], "values": {"unscreened_plasma_energy_of_free_electrons_eV": 4.42, "least_unscreened_plasma_energy_over_polarisations_eV": 3.94, "polarisation_of_plasmon_and_onset": "across c", "lowest_plasmon_eV": 15.83, "interband_onset_eV": null, "reflectance_percent": {"450 nm": 59, "550 nm": 63, "633 nm": 64, "650 nm": 65}, "permittivity_at_633_nm": {"ε1": -4.2, "ε2": 36}, "interband_ε2": {"0.5 eV": 63, "0.75 eV": 61, "1 eV": 53, "1.25 eV": 45, "1.5 eV": 39, "2 eV": 34, "3 eV": 15, "5 eV": 16}, "plasmonic_quality_−ε1/ε2_at_633_nm": 0.12, "colour_CIELAB": {"L*": 83, "a*": -1, "b*": 4, "C*": 4}, "sunlight_absorbed_by_an_opaque_piece_percent": 36, "daylight_through_a_10_nm_film_percent": 13, "width_of_hyperbolic_range_eV": 0.0, "absorption_of_a_small_sphere_in_water_um2_per_um3": {"400 to 700 nm": 11, "700 to 1350 nm": 3.1}, "mean_interband_ε2_from_800_to_2500_nm": 52}, "structure": {"cell": {"a": 3.222, "c": 9.535}, "sites": [["Ta", "1a", 0, 0, 0], ["Ta", "2g", 0, 0, 0.3311], ["Mo", "2h", 0.5, 0.5, 0.1708], ["Ir", "1d", 0.5, 0.5, 0.5]], "relaxed_in": "r²SCAN", "starting_structure": "a calculated one from the Alexandria database"}, "ground_state": {"method": "r²SCAN", "program": "dft", "energy_above_hull_meV_per_atom": 60, "magnetic_order": "none"}, "notes_on_the_results": {"notes": ["The free electrons' plasma energy is 4.42 eV (4.6 across c and 3.9 along c). The plasmon is given for light polarised across c, where the crystal conducts best. That polarisation's ε₁ first rises through zero at 1.50 eV, but with an ε₂ of 34 that is too damped to count as a plasmon. The lowest zero that is sharp, or has little loss, is the plasmon at 15.83 eV.", "Up to 8 eV, the mean ε₂ of the transitions between bands has a local peak of 21 at 4.2 eV. For light polarised across c, the ε₂ of the transitions between bands is already over 1 at 0.3 eV, the lowest energy that is looked at, so no onset is given. A clear window, in which it stays under 1 just above the plasmon, is looked for only where the plasmon lies under 5 eV.", "At 633 nm, depending on the polarisation, it reflects 63% across c and 68% along c, a contrast of 5 points.", "The absorption of a small sphere of it in water has no strong, clear peak between 0.5 and 5 eV, but rises to 33 μm² per μm³ by 5 eV. The sphere's plasmon needs ε₁ near −3.5 and a small ε₂.", "From 0.58 eV to 1.50 eV, ε₁ is negative for one polarisation and positive for another, and that is the widest of several such stretches. But to count as hyperbolic it has to be larger in size than ε₂ in both, and no such range is 0.05 eV wide. Within that stretch it comes nearest at 1.28 eV, where ε is −6.9 + 44i across c and 23 + 48i along c.", "The remaining notes are on the crystal's structure and ground state.", "The crystal lies 60 meV per atom above another structure of this formula, one built by analogy with a form of Ta₃Mo₂Al, in space group Cmmm."]}, "run_times": {"this_property": ["r²SCAN single point with independent-particle optics (6 atoms, 588 k-points, 147-point k-mesh for the optics, 105 bands, k·p interpolation between the k-points): 46 s on 4 vCPUs (Intel Xeon)."]}}